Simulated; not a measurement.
{"formula": "Sr2W2N5", "space_group": "C2/m", "property": "relaxed structure and formation energy", "method": {"name": "r²SCAN", "program": "our DFT code", "known_error": "On compounds other than oxides and halides in our tests, it missed measured formation enthalpies by 0.06 eV per atom and volumes by 1.6% on average. Its competing phases and elements may have used any of our builds. Put on one zero, their energies agreed within 0.13 meV per atom in nine of ten, but about one magnetic run in fifty ended in another state."}, "notes": ["A learned potential took the relaxation's first steps, and DFT finished it. No distortion of lower symmetry was looked for, except any that an order of spins or orbitals brings, so the crystal may be unstable against one.", "The values with spin–orbit coupling rest on a further run, with no atom moved. All the others leave it out. In our tests on six compounds, our DFT code and VASP differed by 0.01 eV per atom on average in the coupling's effect on the formation energy.", "The hull is built from a list of measured and predicted phases of these elements, in the same method. Most of those were relaxed by a learned potential and then loosely by DFT, which in a few left the potential's cell as it was.", "In our tests the cohesive energies of 22 transition metals missed by 0.4 eV per atom on average, and a compound carries its elements' errors in proportion.", "The states at the Fermi level are averaged over about 0.1 eV.", "A label such as N1 counts that element's sites, in the structure's order.", "The formation energy is relative to fcc Sr (ferromagnetic in r²SCAN, unlike the real metal; the moments lower that metal by about 8 meV per Sr atom), bcc W and N₂ molecules.", "Our list of phases has no other structure of this formula, so none was compared."], "values": {"formation_energy_eV_per_atom": -0.923, "energy_above_hull_meV_per_atom": 48, "cohesive_energy_eV_per_atom": 5.75, "band_gap_eV": 0.0, "states_at_fermi_level_per_eV_per_atom": 0.13, "unenhanced_sommerfeld_coefficient_mJ_per_K2_per_mol_of_atoms": 0.3, "density_g_per_cm3": 7.27, "volume_Å3_per_atom": 15.56, "magnetic_order": "none", "formation_energy_with_spin_orbit_eV_per_atom": -0.911, "band_gap_with_spin_orbit_eV": 0.0, "states_at_fermi_level_with_spin_orbit_per_eV_per_atom": 0.13, "dimensions_of_bonding": 3, "is_polar": false, "nearest_neighbours_Å": {"W–N": 1.78, "Sr–N": 2.5}, "neighbours": {"Sr": "9 N (5 at 2.50 to 2.82 and 4 at 3.25 to 3.39 Å) and 1 Sr at 3.32 Å", "W": "5 N at 1.78 to 2.07 Å and 2 W at 3.19 Å [WN₅ square pyramid]", "N1": "2 W at 1.98 Å (180° apart) and 4 Sr at 2.82 Å", "N2": "1 W at 1.78 Å and 5 Sr (2 at 2.61, 2 at 3.25 and 1 at 3.39 Å)", "N3": "3 W (2 at 2.03 and 1 at 2.07 Å) and 1 Sr at 2.50 Å"}, "shortest_distances_of_other_pairs_Å": {"Sr–W": 3.44}, "lowest_mixture_of_other_formulas": [{"formula": "Sr3W2N6", "space_group": "I4/mmm", "share_of_atoms": 0.815, "formation_energy_eV_per_atom": -1.064, "structure_is_by_analogy": true}, {"formula": "W2N3", "space_group": "Cm", "share_of_atoms": 0.185, "formation_energy_eV_per_atom": -0.562, "structure_is_from": "the Materials Project"}], "energy_above_that_mixture_meV_per_atom": 48}, "structure": {"cell": {"a": 11.814, "b": 3.878, "c": 6.214, "beta": 100.42}, "sites": [["Sr", "4i", 0.4132, 0, 0.6827], ["W", "4i", 0.1477, 0, 0.893], ["N", "2a", 0, 0, 0], ["N", "4i", 0.122, 0, 0.6023], ["N", "4i", 0.3229, 0, 0.0175]], "relaxed_in": "r²SCAN", "before_relaxation": {"source": "a calculated one from the Open Quantum Materials Database", "space_group": "C2/m", "cell": {"a": 11.896, "b": 3.876, "c": 6.208, "beta": 100.4}, "sites": [["Sr", "4i", 0.4132, 0, 0.6823], ["W", "4i", 0.1472, 0, 0.8923], ["N", "2a", 0, 0, 0], ["N", "4i", 0.1208, 0, 0.5981], ["N", "4i", 0.3229, 0, 0.0147]]}}, "notes_on_the_results": {"notes": ["Through its 9 N, Sr shares faces with 4 Sr and 2 W, edges with 4 Sr and 3 W, and corners with 6 Sr and 3 W. Through its 5 N, W shares faces with 2 Sr, edges with 3 Sr and 2 W, and corners with 3 Sr and 3 W (W–N–W 146 to 180°).", "No lower state came from starting with parallel spins."]}, "run_times": {"relaxation_and_ground_state": ["The learned potential PET-MAD, first guess at the structure, which DFT may not use (9 atoms): 16 s on 4 vCPUs (AMD EPYC).", "Our DFT code, r²SCAN single point, 4 runs (9 atoms): from 5 s (225 k-points, light settings) to 13 s (225 k-points, spin-polarised, light settings) on 4 vCPUs, summing to 41 s.", "Our DFT code, r²SCAN single point (9 atoms, 640 k-points): 11 s on 16 vCPUs (AMD EPYC).", "Our DFT code, r²SCAN relaxation (9 atoms, 288 k-points, 7 steps): 11 s on 16 vCPUs (AMD EPYC).", "Our DFT code, r²SCAN single point with band energies (9 atoms, 360 k-points, bands at 477 k-points): 17 s on 4 vCPUs (AMD EPYC 9R45).", "Our DFT code, r²SCAN single point with density of states (9 atoms, 128 k-points, 1,024-point k-mesh for the density of states): 14 s on 4 vCPUs (Intel Xeon 6975P-C).", "Our DFT code, r²SCAN+SOC single point with density of states (9 atoms, 128 k-points, 1,024-point k-mesh for the density of states): 17 s on 16 vCPUs (AMD EPYC).", "Together these used 16 vCPU-minutes."]}}